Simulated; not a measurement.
{"formula": "Y3IrAg", "space_group": "Fmmm", "property": "orbital make-up of the electronic states", "method": {"name": "r²SCAN, with Löwdin's projections of the states", "program": "our DFT code", "known_error": "In our tests on 61 crystals, our DFT code and VASP agreed within 0.05 eV on a centre and 1 point on a share nine times in ten, but another choice of orbitals often changes a share by 10 to 60% of itself, and typically moves a centre by 0.1 eV, or by 0.3 for an early metal's d and 0.7 for a metal's p."}, "notes": ["Our DFT code projects the states on free atoms' orbitals, made orthogonal by Löwdin's method, and our own script averages over energy, so counts and shares are approximate.", "A shell's centre is the mean energy of the middle 80% of its filled states, over all its element's atoms, and its marks are the means around their 10% and 90% points. Its count includes its share of the bonds, so a formally empty shell has one too.", "Energies are from the Fermi level, and states are counted down to −12 eV, or −17 for Y 4d. A shell may have gaps between its marks, so its centre is a mean and needn't be a level. Weight in a distant band can pull a mark far out, and the centre too.", "Densities of states are of both spins, and are converged to about 5%, except beside narrow peaks and in dips. Those at the Fermi level are averaged over about 0.1 eV, so beside a steep edge they take in its tail.", "The rest of the states lies in shells that aren't named, such as most elements' outer s, or in no orbital, as between the atoms. Most metals' empty p shells aren't projected on, so their neighbours' counts and shares take in part of that weight.", "The d shell of Y is wide enough to take in part of the neighbours' states, so its weight in the filled states and at the Fermi level can be too high.", "These states are calculated without spin–orbit coupling, which would split Ir 5d."], "values": {"filled_shells": {"Y 4d": {"electrons_per_atom": 2.1, "centre_eV": -1.95, "lower_mark_eV": -4.3, "upper_mark_eV": -0.2}, "Ir 5d": {"electrons_per_atom": 8.0, "centre_eV": -2.94, "lower_mark_eV": -3.7, "upper_mark_eV": -1.9}, "Ag 4d": {"electrons_per_atom": 9.7, "centre_eV": -5.0, "lower_mark_eV": -5.6, "upper_mark_eV": -4.4}}, "states_at_the_fermi_level_per_eV_per_atom": 0.65, "mean_states_per_eV_per_atom_in_ranges_from_the_fermi_level": {"−1.5 to 0 eV": 0.6, "−0.3 to 0 eV": 0.74, "0 to 0.3 eV": 0.68, "0 to 1.5 eV": 0.97}, "shares_at_the_fermi_level_percent": {"Y 4d": 72, "Ir 5d": 6, "Ag 4d": 2, "the rest": 20}, "states_at_the_fermi_level_per_eV_per_atom_of_its_element": {"Y 4d": 0.78, "Ir 5d": 0.2, "Ag 4d": 0.063}}, "structure": {"cell": {"a": 6.367, "b": 9.654, "c": 15.931}, "sites": [["Y", "8i", 0, 0, 0.1979], ["Y", "16m", 0, 0.1876, 0.3946], ["Ir", "8f", 0.25, 0.25, 0.25], ["Ag", "8g", 0.2079, 0, 0]], "relaxed_in": "r²SCAN", "starting_structure": "a calculated one from the Alexandria database"}, "ground_state": {"method": "r²SCAN", "program": "our DFT code", "energy_above_hull_meV_per_atom": 59, "magnetic_order": "none"}, "notes_on_the_results": {"notes": ["Within 1.5 eV of the Fermi level the density of states, per eV and atom and averaged over about 0.1 eV, is highest (1.20) at +1.20 eV. Within 1.5 eV of the Fermi level it is lowest (0.45) at −1.10 eV.", "The remaining notes are on the crystal's structure and ground state.", "The crystal's relaxation began in space group C2/m with 10 atoms in the primitive cell, and ended within 0.03 Å of the higher symmetry of space group Fmmm."]}, "run_times": {"this_property": ["Our DFT code, r²SCAN single point with density of states (10 atoms, 7×7×7 k-mesh, 13×13×13 k-mesh for the density of states): 67 s on 16 vCPUs (AMD EPYC)."]}}